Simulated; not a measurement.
{"formula": "CsTbCdSe3", "space_group": "Cmcm", "property": "the gap in a hybrid whose exact exchange follows the crystal's screening at every distance", "method": {"name": "a range-separated dielectric-dependent hybrid, starting from the crystal as relaxed in r²SCAN+rVV10", "program": "dft", "run_in": "DD-RSH-CAM", "in_general": "DD-RSH-CAM (Chen et al., 2018, Phys. Rev. Materials 2, 073803) has full exact exchange at short range, and at long range a share 1/ε∞, by r²SCAN. Elements beyond Ni bring spin–orbit coupling, except beside some lanthanides. Zero-point motion is omitted. On 37 semiconductors without O or Cu, at measured cells, its mean error was 0.16 eV, and plain HSE06's 0.22. Many oxides' gaps are 0.5 to 1 eV too wide. The DFT code gives the permittivity, the screening and the levels. Our own scripts fit the range, and find the band edges, taking levels between the k-mesh's points from a like hybrid of shorter range.", "caveats": ["Our PAW files hold the 4f electrons of Tb in the core, as those of a trivalent ion, so its 4f moments and levels are left out unless a method treats that shell by name."]}, "notes": ["The 4f electrons of Tb are held in the core, so this is the gap between the other bands, and any 4f level inside it is missed. The hybrid's stated error wasn't measured on such crystals.", "The DFT code can't include spin–orbit coupling with that core."], "values": {"band_gap_by_DD-RSH-CAM_in_eV": 3.68, "excess_of_the_least_direct_gap_over_the_band_gap_by_DD-RSH-CAM_in_eV": 0.1, "electronic_permittivity_by_r²SCAN": 5.14, "inverse_range_of_the_screening_in_Å⁻¹": 1.19}, "structure": {"cell": {"a": 4.254, "b": 15.818, "c": 11.094}, "sites": [["Cs", "4c", 0, 0.257, 0.25], ["Tb", "4a", 0, 0, 0], ["Cd", "4c", 0, 0.5427, 0.25], ["Se", "4c", 0, 0.9405, 0.25], ["Se", "8f", 0, 0.3787, 0.5449]], "relaxed_in": "r²SCAN+rVV10", "starting_structure": "a measured one from the Crystallography Open Database"}, "notes_on_the_results": {"notes": ["The DFT code calculated the crystal as relaxed in r²SCAN+rVV10, with no atom moved, and made its orbitals self-consistent in the dielectric-dependent hybrid DD-RSH-CAM. Here its share of exact exchange falls from 100% at short range to 19.5% at long range, and the rest is PBE's. The share is half way down when two electrons are 0.40 Å apart.", "The share at long range is the inverse of the electronic permittivity, which by perturbation theory in r²SCAN is 5.14, the mean of the principal values 4.21, 5.55 and 5.65.", "The inverse range, μ = 1.19 Å⁻¹, is fitted to the screening, as calculated at 1548 wavevectors in the random-phase approximation on r²SCAN's bands.", "Band gap in DD-RSH-CAM, without spin–orbit coupling: 3.68 eV, indirect, from Γ to the zone-boundary point k = (0, 1, 0). The least direct gap is 3.78 eV, at Γ. Here k is in the reciprocal axes of the conventional cell."]}, "run_times": {"this_calculation": ["r²SCAN DFPT permittivity and Born charges with their ground state (12 atoms, 40 k-points, 80-point k-mesh for the field's response in a reduced basis): 1.9 min on 16 vCPUs (AMD EPYC).", "RPA@r²SCAN dielectric matrix at one q-point with its ground state (12 atoms, 3 k-points, 1,557 empty bands, 150 eV screening cutoff): 26 s on 16 vCPUs (AMD EPYC).", "DD-RSH-CAM single point (12 atoms, 24 k-points): 60 s on 16 vCPUs (AMD EPYC).", "DD-RSH-CAM's screened stand-in single point with band energies (12 atoms, 24 k-points, bands at 3 k-points): 1.7 min on 16 vCPUs (AMD EPYC).", "Together these used 80 vCPU-minutes."]}}